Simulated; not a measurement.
{"formula": "GaSe2", "space_group": "P1", "property": "spin–orbit splittings at the band edges", "method": {"name": "r²SCAN with spin–orbit coupling", "program": "dft", "known_error": "In our tests on 11 semiconductors with no atom heavier than tellurium, r²SCAN's split-off energies were typically 5% under the measured ones (in Carrier and Wei, arXiv:cond-mat/0403409), while its gaps are usually too narrow, and its spin splittings have had only one test against measurement (Sakano et al., arXiv:1205.3005)."}, "notes": ["The bands, and so the gap, were made self-consistent with spin–orbit coupling, with no atom moved.", "Coordinates of k are in the reciprocal axes of the conventional cell."], "caution": "The crystal's structure or ground state is in some doubt; see the notes after the results.", "structure": {"cell": {"a": 3.849, "b": 6.041, "c": 6.901, "alpha": 69.54, "beta": 87.06, "gamma": 81.91}, "sites": [["Ga", "1a", 0, 0, 0], ["Ga", "1a", 0.324, 0.582, 0.739], ["Se", "1a", 0.1234, 0.9949, 0.6667], ["Se", "1a", 0.4014, 0.4863, 0.4292], ["Se", "1a", 0.4973, 0.8919, 0.2387], ["Se", "1a", 0.8427, 0.4184, 0.9709]], "relaxed_in": "r²SCAN+rVV10", "starting_structure": "a calculated one from the Alexandria database"}, "values": {"r²SCAN_gap_without_the_coupling_eV": 1.07, "r²SCAN_gap_with_the_coupling_eV": 1.05, "valence_top_at": "near k = (0, 0.44, −0.02)", "conduction_bottom_at": "near k = (0.03, 0.22, −0.08)", "valence_spin_splitting_meV": 13, "valence_spin_splitting_coefficient_α_eV_Å": 0.16, "conduction_spin_splitting_meV": 32}, "ground_state": {"method": "r²SCAN+rVV10", "program": "dft", "energy_above_hull_meV_per_atom": 82, "magnetic_order": "none"}, "notes_on_the_results": {"notes": ["Without the coupling, neither edge is a threefold level that lies clear of the other bands, so no split-off energy is given.", "Spins at the valence edge: the band's two branches lie 13 meV apart. The edge lies 0.066 Å⁻¹ from the zone-boundary point k = (0, 0.5, 0), where time reversal makes them meet, and 3.4 meV higher than the band there. Near that point they part by 2αk, with a linear coefficient α of 0.16 eV Å roughly along [3 2 0] and next to nothing across it. The edge's offset is partly in a direction with less splitting, and parts the levels only as 0.041 Å⁻¹ would at the largest α. The spins keep mostly to one axis, along [1 −3 −3]. Their component along it makes up 96% of their squared length, with each direction of k weighted by its splitting squared. Rashba's pattern makes up 46% of the spins' squared length, with the same weights.", "Spins at the conduction edge: the band's two branches lie 32 meV apart, with their spins roughly along [1 3 −2]. The edge is a valley away from the k-points at which time reversal makes them meet, so it has no linear coefficient. Of such points the band comes nearest to the edge at the zone-boundary point k = (0.5, 0, 0), 251 meV higher, near which its branches part by 2αk, with α of 0.15 eV Å roughly along [3 2 −1], 0.06 roughly along [1 0 3], and next to nothing at right angles to both.", "The remaining notes are on the crystal's structure and ground state.", "At its size, the gap in r²SCAN+rVV10 is typically 20 to 40% too narrow, by our tests, and can be under half the real one."]}, "run_times": {"this_property": ["r²SCAN single point, 2 runs (6 atoms): 13 s (72 k-points) and 30 s (280 k-points) on 4 vCPUs (AMD EPYC).", "r²SCAN single point with band energies, 3 runs (6 atoms, 72 k-points): from 17 s (bands at 75 k-points) to 27 s (bands at 216 k-points) on 4 vCPUs (AMD EPYC), summing to 66 s.", "r²SCAN+SOC single point with band energies (6 atoms, 72 k-points, with a search for the band edges over many further k-points): 23 s on 16 vCPUs (AMD EPYC).", "Together these used 13 vCPU-minutes."]}}